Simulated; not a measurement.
{"formula": "Sr2CaWO6", "space_group": "P2_1/c", "property": "vacancy", "of": {"defect": "Ca vacancy", "charge": 0}, "method": {"name": "r²SCAN supercell, relaxed in a fixed cell", "program": "dft", "known_error": "In 25 pure metals the vacancy's energy was 0.3 eV from the measured one on average and up to 1.1 eV off, and five vacancies other than O's in compounds with a gap were 0.2 to 1.1 eV too low; no alloy or metallic compound was checked, and of magnetic compounds only two oxides, whose O vacancies were 0.3 and 0.9 eV too high."}, "notes": ["It is in a supercell of 80 atoms that repeats every 11.5 Å.", "In the compound the chemical potential of Ca is at most its element's, and wherever it is lower, the vacancy costs less by as much.", "Only the neutral defect was calculated, though in a crystal with a gap a charged one may cost less.", "The values leave out spin–orbit coupling.", "The remaining notes are on the crystal's structure and ground state.", "In a wide-gap oxide of Ti, V, Nb, Ta, Mo or W, the gap in r²SCAN is typically 0 to 15% below the measured edge of absorption, by our tests."], "caution": "Some of these results are doubtful; see the notes after them.", "structure": {"cell": {"a": 5.759, "b": 5.876, "c": 10.026, "beta": 125.22}, "sites": [["Sr", "4e", 0.2391, 0.0426, 0.7485], ["Ca", "2a", 0, 0, 0], ["W", "2d", 0.5, 0, 0.5], ["O", "4e", 0.1918, 0.1874, 0.4602], ["O", "4e", 0.2691, 0.7325, 0.4524], ["O", "4e", 0.3557, 0.0271, 0.2733]], "relaxed_in": "r²SCAN", "starting_structure": "a measured one from the Crystallography Open Database"}, "values": {"formation_energy_with_its_atom_put_in_its_element_eV": 9.44, "element_as": "fcc Ca (space group Fm-3m)", "change_of_net_moment_muB": 0.0}, "ground_state": {"method": "r²SCAN", "program": "dft", "energy_above_hull_meV_per_atom": 0, "magnetic_order": "none"}, "notes_on_the_results": {"notes": ["With no atom moved, it would take 11.05 eV in a run without spin, and perhaps far less with spin.", "Relaxing moves the nearest atoms: 6 O by between 0.61 Å inwards and 0.24 Å outwards. That counts only the distance from the site, and the whole move is up to 1.51 Å. The distances that shorten by 0.4 Å or more, to under 3.6 Å, are 1 O–O from 3.18 to 1.47 Å, 1 O–Sr from 4.91 to 3.41 Å, 1 O–W from 4.31 to 3.05 Å, 1 O–O from 3.54 to 2.88 Å and 1 O–O from 4.11 to 2.97 Å.", "The crystal's gap in r²SCAN is 3.59 eV, and the vacancy leaves 4.0 electrons in it, about 0.9 eV above the valence band.", "A learned potential (PET-OMat) gave DFT its first guess, and found no other low minimum by pushing the atoms around this vacancy. Four further starting structures for DFT had a new bond between two of the vacancy's anions. One of those gave the lowest form. Also relaxed: the same site from a starting structure with bonded anions, 0.16 eV higher (its largest move is O's 1.61 Å, its shortest new contact is O–O at 1.47 Å and its highest filled level lies about 1.1 eV above the valence band); the same site from a starting structure with bonded anions, 0.18 eV higher (its largest move is O's 1.35 Å, its shortest new contact is O–O at 1.47 Å and its highest filled level lies about 1.0 eV above the valence band); the same site from a starting structure with bonded anions, 0.22 eV higher (its largest move is O's 1.43 Å, its shortest new contact is O–O at 1.48 Å and its highest filled level lies about 1.0 eV above the valence band); the same site from its first guess, 0.53 eV higher."]}, "run_times": {"this_property": ["The learned potential PET-OMat, relaxations of a supercell with a vacancy (79 atoms, 1 defect position): 70 s on 16 vCPUs (AMD EPYC).", "r²SCAN relaxation in a fixed cell, 7 runs (6 k-points): from 22 s (79 atoms, 5 steps) to 67 s (79 atoms, spin-polarised, 7 steps) on 16 vCPUs (AMD EPYC), summing to 5.0 min.", "r²SCAN single point, 12 runs (79 atoms): from 16 s (6 k-points) to 41 s (6 k-points, spin-polarised) on 16 vCPUs (AMD EPYC), summing to 6.5 min.", "r²SCAN single point, 2 runs (20 atoms): 7 s (24 k-points) and 26 s (64 k-points) on 4 vCPUs.", "Together these used 3.4 vCPU-hours.", "Its runs, timed or not, include those on the perfect crystal, but not any shared ones behind its element's energy."]}}